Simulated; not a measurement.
{"series": "Wurtzites with 2 Y on cation sites, in a cell of 48 formula units, stress-free", "what_changes": "the host", "about": "These values are gathered from the members' own records, and the series may have further members that aren't given here. A pair of members is compared in the methods that have both. The methods disagree on it if two put it in opposite orders, each by more than any stated margin, and it's otherwise too close to tell if one is within that margin. Signs are counted likewise. A percentage is null where the mean size is within the margin. Agreement between methods doesn't show that they're right.", "quantities": [{"quantity": "the rock salt phase's energy over the wurtzite phase's, in meV per formula unit", "methods_and_checks": ["DFT, from structures that the learned potential PET-MAD proposed. Each semilocal functional has its own relaxations, and any other method is a single point on those of r²SCAN+rVV10. Rock salt's cations are always quasi-random. The nearest checks against measurements follow, for r²SCAN+rVV10. The dopant's share past which rock salt is lower than wurtzite, against where it first appears in films: 33% off on 4 values (mark 25%). This missed our marks. It's 49% against 35 to 40% in AlScN, 37% against 58% in ZnMgO, and 19% against 30% in AlCrN."], "members": [{"member": "AlN", "r²SCAN+rVV10": 331.1, "r²SCAN": 372.6, "PBEsol": 232.9, "LDA": 221.5, "HSE06": 320.7}, {"member": "GaN", "r²SCAN+rVV10": 818.4, "r²SCAN": 873.6, "PBEsol": 782.5, "LDA": 799.9, "HSE06": 882.9}, {"member": "Al0.75Sc0.25N", "r²SCAN+rVV10": 192.4, "r²SCAN": 237.0, "PBEsol": 106.7, "LDA": 88.7, "HSE06": 195.8}, {"member": "Al0.67Sc0.33N", "r²SCAN+rVV10": 132.2, "r²SCAN": 177.3, "PBEsol": 56.2, "LDA": 36.2, "HSE06": 140.3}, {"member": "Al0.83Sc0.17N", "r²SCAN+rVV10": 244.7, "r²SCAN": 288.4, "PBEsol": 153.8, "LDA": 138.3, "HSE06": 242.9}, {"member": "Ga0.75Sc0.25N", "r²SCAN+rVV10": 442.3, "r²SCAN": 497.9, "PBEsol": 413.8, "LDA": 410.3, "HSE06": 504.8}], "agreement": {"margin": 2.0, "all methods": {"on_each_member's_sign": {"agree": 6, "disagree": 0}, "on_each_pair's_order": {"agree": 15, "disagree": 0}}, "r²SCAN against r²SCAN+rVV10": {"on_each_member's_sign": {"agree": 6, "disagree": 0}, "on_each_pair's_order": {"agree": 15, "disagree": 0}, "mean_difference": 47.6, "mean_absolute_difference_as_percent_of_the_mean_size": 13.2, "mean_absolute_difference_in_changes_between_members_as_percent_of_their_mean_size": 2.5}, "PBEsol against r²SCAN+rVV10": {"on_each_member's_sign": {"agree": 6, "disagree": 0}, "on_each_pair's_order": {"agree": 15, "disagree": 0}, "mean_difference": -69.2, "mean_absolute_difference_as_percent_of_the_mean_size": 19.2, "mean_absolute_difference_in_changes_between_members_as_percent_of_their_mean_size": 12.3}, "LDA against r²SCAN+rVV10": {"on_each_member's_sign": {"agree": 6, "disagree": 0}, "on_each_pair's_order": {"agree": 15, "disagree": 0}, "mean_difference": -77.7, "mean_absolute_difference_as_percent_of_the_mean_size": 21.6, "mean_absolute_difference_in_changes_between_members_as_percent_of_their_mean_size": 16.1}, "HSE06 against r²SCAN+rVV10": {"on_each_member's_sign": {"agree": 6, "disagree": 0}, "on_each_pair's_order": {"agree": 15, "disagree": 0}, "mean_difference": 21.1, "mean_absolute_difference_as_percent_of_the_mean_size": 7.0, "mean_absolute_difference_in_changes_between_members_as_percent_of_their_mean_size": 13.4}}}, {"quantity": "the wurtzite phase's gap, in eV", "methods_and_checks": ["DFT, from structures that the learned potential PET-MAD proposed. Each semilocal functional has its own relaxations, and any other method is a single point on those of r²SCAN+rVV10. The gap counts a defect's level. The nearest checks against measurements follow. The HSE06 gap, against AlScN, AlBN, AlYN and ZnMgO films: 12% off on 13 values (mark 10%); the changes are 39% off; 7 of 8 go the right way. This missed our marks."], "members": [{"member": "AlN", "r²SCAN+rVV10": 4.6, "r²SCAN": 4.62, "PBEsol": 3.88, "LDA": 4.14, "HSE06": 5.39}, {"member": "GaN", "r²SCAN+rVV10": 2.38, "r²SCAN": 2.38, "PBEsol": 1.92, "LDA": 2.14, "HSE06": 3.26}, {"member": "Al0.75Sc0.25N", "r²SCAN+rVV10": 3.78, "r²SCAN": 3.81, "PBEsol": 3.32, "LDA": 3.29, "HSE06": 4.69}, {"member": "Al0.67Sc0.33N", "r²SCAN+rVV10": 3.65, "r²SCAN": 3.68, "PBEsol": 3.17, "LDA": 3.12, "HSE06": 4.49}, {"member": "Al0.83Sc0.17N", "r²SCAN+rVV10": 4.08, "r²SCAN": 4.1, "PBEsol": 3.6, "LDA": 3.59, "HSE06": 4.95}, {"member": "Ga0.75Sc0.25N", "r²SCAN+rVV10": 2.79, "r²SCAN": 2.8, "PBEsol": 2.35, "LDA": 2.54, "HSE06": 3.6}], "agreement": {"margin": 0.03, "all methods": {"on_each_member's_sign": {"agree": 6, "disagree": 0}, "on_each_pair's_order": {"agree": 15, "disagree": 0}}, "r²SCAN against r²SCAN+rVV10": {"on_each_member's_sign": {"agree": 6, "disagree": 0}, "on_each_pair's_order": {"agree": 15, "disagree": 0}, "mean_difference": 0.0183, "mean_absolute_difference_as_percent_of_the_mean_size": 0.5, "mean_absolute_difference_in_changes_between_members_as_percent_of_their_mean_size": 1.4}, "PBEsol against r²SCAN+rVV10": {"on_each_member's_sign": {"agree": 6, "disagree": 0}, "on_each_pair's_order": {"agree": 15, "disagree": 0}, "mean_difference": -0.507, "mean_absolute_difference_as_percent_of_the_mean_size": 14.3, "mean_absolute_difference_in_changes_between_members_as_percent_of_their_mean_size": 9.8}, "LDA against r²SCAN+rVV10": {"on_each_member's_sign": {"agree": 6, "disagree": 0}, "on_each_pair's_order": {"agree": 15, "disagree": 0}, "mean_difference": -0.41, "mean_absolute_difference_as_percent_of_the_mean_size": 11.6, "mean_absolute_difference_in_changes_between_members_as_percent_of_their_mean_size": 14.6}, "HSE06 against r²SCAN+rVV10": {"on_each_member's_sign": {"agree": 6, "disagree": 0}, "on_each_pair's_order": {"agree": 15, "disagree": 0}, "mean_difference": 0.85, "mean_absolute_difference_as_percent_of_the_mean_size": 24.0, "mean_absolute_difference_in_changes_between_members_as_percent_of_their_mean_size": 5.6}}}, {"quantity": "the barrier to uniform reversal by the layered hexagonal structure, in meV per formula unit", "methods_and_checks": ["DFT, from structures that the learned potential PET-MAD proposed. Each semilocal functional has its own relaxations, and any other method is a single point on those of r²SCAN+rVV10. A barrier is its top over the starting state, so it leaves out the larger climb from any lower structure on the way. Barriers have no measured values. The nearest checks against measurements follow, for r²SCAN+rVV10. The steepest slope of a uniform reversal's energy against its polarisation, in stress-free cells, against alloy films' coercive fields: 4.0 times as large on 9 values (mark 50%). This missed our marks. In clamped AlScN it's 6 times. Films switch by nuclei and moving walls. That slope's relative changes, against those of coercive fields: the changes are 39% off; 12 of 14 go the right way. This met our marks."], "members": [{"member": "AlN", "r²SCAN+rVV10": 224.9, "r²SCAN": 233.8, "PBEsol": 189.0, "LDA": 188.6, "HSE06": 221.0}, {"member": "GaN", "r²SCAN+rVV10": 454.6, "r²SCAN": 460.6, "PBEsol": 431.1, "LDA": 448.0, "HSE06": 455.3}, {"member": "Al0.75Sc0.25N", "r²SCAN+rVV10": 130.9, "r²SCAN": 140.7, "PBEsol": 93.6, "LDA": 88.7, "HSE06": 126.9}, {"member": "Al0.67Sc0.33N", "r²SCAN+rVV10": 88.9, "r²SCAN": 98.3, "PBEsol": 57.7, "LDA": 51.9, "HSE06": 86.5}, {"member": "Al0.83Sc0.17N", "r²SCAN+rVV10": 161.0, "r²SCAN": 170.9, "PBEsol": 122.1, "LDA": 118.1, "HSE06": 156.4}, {"member": "Ga0.75Sc0.25N", "r²SCAN+rVV10": 243.5, "r²SCAN": 254.0, "PBEsol": 221.7, "LDA": 224.7, "HSE06": 251.0}], "agreement": {"margin": 2.0, "all methods": {"on_each_member's_sign": {"agree": 6, "disagree": 0}, "on_each_pair's_order": {"agree": 15, "disagree": 0}}, "r²SCAN against r²SCAN+rVV10": {"on_each_member's_sign": {"agree": 6, "disagree": 0}, "on_each_pair's_order": {"agree": 15, "disagree": 0}, "mean_difference": 9.08, "mean_absolute_difference_as_percent_of_the_mean_size": 4.2, "mean_absolute_difference_in_changes_between_members_as_percent_of_their_mean_size": 1.2}, "PBEsol against r²SCAN+rVV10": {"on_each_member's_sign": {"agree": 6, "disagree": 0}, "on_each_pair's_order": {"agree": 15, "disagree": 0}, "mean_difference": -31.4, "mean_absolute_difference_as_percent_of_the_mean_size": 14.5, "mean_absolute_difference_in_changes_between_members_as_percent_of_their_mean_size": 5.9}, "LDA against r²SCAN+rVV10": {"on_each_member's_sign": {"agree": 6, "disagree": 0}, "on_each_pair's_order": {"agree": 15, "disagree": 0}, "mean_difference": -30.6, "mean_absolute_difference_as_percent_of_the_mean_size": 14.1, "mean_absolute_difference_in_changes_between_members_as_percent_of_their_mean_size": 11.3}, "HSE06 against r²SCAN+rVV10": {"on_each_member's_sign": {"agree": 6, "disagree": 0}, "on_each_pair's_order": {"agree": 15, "disagree": 0}, "mean_difference": -1.12, "mean_absolute_difference_as_percent_of_the_mean_size": 1.8, "mean_absolute_difference_in_changes_between_members_as_percent_of_their_mean_size": 3.4}}}, {"quantity": "the barrier on the lowest free path found, in meV per formula unit", "methods_and_checks": ["DFT, from structures that the learned potential PET-MAD proposed. Each semilocal functional has its own relaxations, and any other method is a single point on those of r²SCAN+rVV10. A barrier is its top over the starting state, so it leaves out the larger climb from any lower structure on the way. On a free path the rows of atoms needn't reverse in step, so its barrier depends on the cell's size. The main method is r²SCAN+rVV10. The other methods have only the saddle that is highest in the main one. Barriers have no measured values. The nearest checks against measurements follow, for r²SCAN+rVV10. The steepest slope of a uniform reversal's energy against its polarisation, in stress-free cells, against alloy films' coercive fields: 4.0 times as large on 9 values (mark 50%). This missed our marks. In clamped AlScN it's 6 times. Films switch by nuclei and moving walls. That slope's relative changes, against those of coercive fields: the changes are 39% off; 12 of 14 go the right way. This met our marks."], "members": [{"member": "AlN", "r²SCAN+rVV10": 83.3, "r²SCAN": 79.7, "PBEsol": 82.0, "LDA": 85.2, "HSE06": 80.4}, {"member": "GaN", "r²SCAN+rVV10": 112.3, "r²SCAN": 105.7, "PBEsol": 105.4, "LDA": 113.4, "HSE06": 102.0}, {"member": "Al0.75Sc0.25N", "r²SCAN+rVV10": 71.1, "r²SCAN": 68.4, "PBEsol": 67.1, "LDA": 69.7, "HSE06": 67.2}, {"member": "Al0.67Sc0.33N", "r²SCAN+rVV10": 61.8, "r²SCAN": 60.3, "PBEsol": 57.0, "LDA": 56.3, "HSE06": 58.8}, {"member": "Al0.83Sc0.17N", "r²SCAN+rVV10": 73.7, "r²SCAN": 70.5, "PBEsol": 71.5, "LDA": 74.4, "HSE06": 69.9}, {"member": "Ga0.75Sc0.25N", "r²SCAN+rVV10": 86.4, "r²SCAN": 82.1, "PBEsol": 79.8, "LDA": 85.0, "HSE06": 79.3}], "agreement": {"margin": 2.0, "all methods": {"on_each_member's_sign": {"agree": 6, "disagree": 0}, "on_each_pair's_order": {"agree": 14, "disagree": 1}}, "r²SCAN against r²SCAN+rVV10": {"on_each_member's_sign": {"agree": 6, "disagree": 0}, "on_each_pair's_order": {"agree": 15, "disagree": 0}, "mean_difference": -3.65, "mean_absolute_difference_as_percent_of_the_mean_size": 4.5, "mean_absolute_difference_in_changes_between_members_as_percent_of_their_mean_size": 10.0}, "PBEsol against r²SCAN+rVV10": {"on_each_member's_sign": {"agree": 6, "disagree": 0}, "on_each_pair's_order": {"agree": 14, "disagree": 1}, "mean_difference": -4.3, "mean_absolute_difference_as_percent_of_the_mean_size": 5.3, "mean_absolute_difference_in_changes_between_members_as_percent_of_their_mean_size": 13.6}, "LDA against r²SCAN+rVV10": {"on_each_member's_sign": {"agree": 6, "disagree": 0}, "on_each_pair's_order": {"agree": 14, "disagree": 0, "too_close_to_tell": 1}, "mean_difference": -0.767, "mean_absolute_difference_as_percent_of_the_mean_size": 2.5, "mean_absolute_difference_in_changes_between_members_as_percent_of_their_mean_size": 15.1}, "HSE06 against r²SCAN+rVV10": {"on_each_member's_sign": {"agree": 6, "disagree": 0}, "on_each_pair's_order": {"agree": 14, "disagree": 0, "too_close_to_tell": 1}, "mean_difference": -5.17, "mean_absolute_difference_as_percent_of_the_mean_size": 6.3, "mean_absolute_difference_in_changes_between_members_as_percent_of_their_mean_size": 16.0}}}, {"quantity": "the polarisation that reverses by the layered hexagonal structure, in μC/cm²", "methods_and_checks": ["DFT, from structures that the learned potential PET-MAD proposed. Each semilocal functional has its own relaxations, and any other method is a single point on those of r²SCAN+rVV10. The nearest checks against measurements follow, for r²SCAN+rVV10. The polarisation, against the remanent one of AlScN, AlBN, AlYN, AlGdN, GaScN and ZnMgO films: 7% off on 15 values (mark 10%); the changes are 37% off; 6 of 6 go the right way. This met our marks."], "members": [{"member": "AlN", "r²SCAN+rVV10": 131.5, "r²SCAN": 131.3, "PBEsol": 130.4, "LDA": 132.5}, {"member": "GaN", "r²SCAN+rVV10": 131.3, "r²SCAN": 130.6, "PBEsol": 130.9, "LDA": 133.6}, {"member": "Al0.75Sc0.25N", "r²SCAN+rVV10": 113.7, "r²SCAN": 114.1, "PBEsol": 112.2, "LDA": 113.1}, {"member": "Al0.67Sc0.33N", "r²SCAN+rVV10": 105.7, "r²SCAN": 106.7, "PBEsol": 103.3, "LDA": 103.1}, {"member": "Al0.83Sc0.17N", "r²SCAN+rVV10": 120.5, "r²SCAN": 120.6, "PBEsol": 119.2, "LDA": 120.7}, {"member": "Ga0.75Sc0.25N", "r²SCAN+rVV10": 117.4, "r²SCAN": 117.3, "PBEsol": 117.5, "LDA": 119.4}], "agreement": {"margin": 0.3, "all methods": {"on_each_member's_sign": {"agree": 6, "disagree": 0}, "on_each_pair's_order": {"agree": 14, "disagree": 1}}, "r²SCAN against r²SCAN+rVV10": {"on_each_member's_sign": {"agree": 6, "disagree": 0}, "on_each_pair's_order": {"agree": 14, "disagree": 0, "too_close_to_tell": 1}, "mean_difference": 0.0833, "mean_absolute_difference_as_percent_of_the_mean_size": 0.3, "mean_absolute_difference_in_changes_between_members_as_percent_of_their_mean_size": 5.7}, "PBEsol against r²SCAN+rVV10": {"on_each_member's_sign": {"agree": 6, "disagree": 0}, "on_each_pair's_order": {"agree": 14, "disagree": 0, "too_close_to_tell": 1}, "mean_difference": -1.1, "mean_absolute_difference_as_percent_of_the_mean_size": 0.9, "mean_absolute_difference_in_changes_between_members_as_percent_of_their_mean_size": 8.7}, "LDA against r²SCAN+rVV10": {"on_each_member's_sign": {"agree": 6, "disagree": 0}, "on_each_pair's_order": {"agree": 14, "disagree": 0, "too_close_to_tell": 1}, "mean_difference": 0.383, "mean_absolute_difference_as_percent_of_the_mean_size": 1.2, "mean_absolute_difference_in_changes_between_members_as_percent_of_their_mean_size": 17.9}}}]}